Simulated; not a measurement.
{"formula": "RuSiP3O11", "space_group": "R-3c", "property": "infrared spectrum", "method": {"name": "r²SCAN, from the harmonic vibrations at Γ and the Born charges, with those charges from Berry phases, and with the electronic permittivity in HSE06", "program": "dft", "known_error": "In our tests of r²SCAN on 200 measured infrared and Raman lines of 41 crystals, half of the frequencies were within 1.6% and nine in ten within 7%, soft ones worst, but no intensity was compared with a measurement; none of those tests was on a magnet."}, "notes": ["In our tests HSE06's electronic permittivity was 5% below the measured one in MnO, and 7 to 25% below PBEsol+U's in four oxides.", "By symmetry, the optical modes are 15A1g + 31Eg, seen in Raman spectra alone; 16A2u + 32Eu, seen in infrared spectra alone; and 16A1u + 16A2g, seen in neither.", "Only a few kinds of bond are examined in naming a mode's motion, so it may also stretch others.", "The lines are at their harmonic, transverse frequencies. Stability away from Γ wasn't calculated. Intensities are areas, averaged over directions and for a mole of the formula as it's written. A relative one has the largest as 100, and is null where symmetry forbids the line. Brackets give the direction of the field that is absorbed. Only the main shares of the kinetic energy are given.", "The remaining notes are on the crystal's structure and ground state.", "r²SCAN can choose the wrong magnetic order, or give one to a crystal that really has none."], "caution": "Some of these results are doubtful; see the notes after them.", "values": {"infrared_active_lines": 48, "strongest_line_cm-1": 1130, "its_intensity_km_per_mol": 3795, "total_intensity_km_per_mol": 15084, "highest_polar_longitudinal_frequency_cm-1": 1328, "lines": [{"frequency_cm-1": 52, "symmetry": "Eu (⊥ c)", "relative_intensity": 0, "raman_active": false, "kinetic_energy": "O 51%, Ru 30%, P 17%"}, {"frequency_cm-1": 77, "symmetry": "Eg", "relative_intensity": null, "raman_active": true, "kinetic_energy": "O 72%, P 22%"}, {"frequency_cm-1": 77, "symmetry": "Eu (⊥ c)", "relative_intensity": 0, "raman_active": false, "kinetic_energy": "O 72%, P 21%"}, {"frequency_cm-1": 111, "symmetry": "Eg", "relative_intensity": null, "raman_active": true, "kinetic_energy": "O 67%, P 21%"}, {"frequency_cm-1": 125, "symmetry": "A2g", "relative_intensity": null, "raman_active": false, "kinetic_energy": "O 53%, Ru 44%"}, {"frequency_cm-1": 129, "symmetry": "A1g", "relative_intensity": null, "raman_active": true, "kinetic_energy": "Ru 43%, O 42%, P 15%"}, {"frequency_cm-1": 133, "symmetry": "A1u", "relative_intensity": null, "raman_active": false, "kinetic_energy": "O 62%, Si 26%"}, {"frequency_cm-1": 134, "symmetry": "Eu (⊥ c)", "relative_intensity": 0, "raman_active": false, "kinetic_energy": "O 77%"}, {"frequency_cm-1": 134, "symmetry": "Eg", "relative_intensity": null, "raman_active": true, "kinetic_energy": "O 57%, P 24%, Ru 15%"}, {"frequency_cm-1": 134, "symmetry": "A2u (∥ c)", "relative_intensity": 0, "raman_active": false, "kinetic_energy": "O 68%"}, {"frequency_cm-1": 155, "symmetry": "Eg", "relative_intensity": null, "raman_active": true, "kinetic_energy": "O 53%, Ru 41%"}, {"frequency_cm-1": 160, "symmetry": "A2g", "relative_intensity": null, "raman_active": false, "kinetic_energy": "O 63%, P 28%"}, {"frequency_cm-1": 164, "symmetry": "A1u", "relative_intensity": null, "raman_active": false, "kinetic_energy": "O 56%, Ru 25%, P 15%"}, {"frequency_cm-1": 168, "symmetry": "Eu (⊥ c)", "relative_intensity": 0, "raman_active": false, "kinetic_energy": "O 82%"}, {"frequency_cm-1": 172, "symmetry": "Eg", "relative_intensity": null, "raman_active": true, "kinetic_energy": "O 74%, P 19%"}, {"frequency_cm-1": 178, "symmetry": "A1g", "relative_intensity": null, "raman_active": true, "kinetic_energy": "O 73%, P 17%"}, {"frequency_cm-1": 181, "symmetry": "A2u (∥ c)", "relative_intensity": 0, "raman_active": false, "kinetic_energy": "O 69%, P 18%"}, {"frequency_cm-1": 183, "symmetry": "Eg", "relative_intensity": null, "raman_active": true, "kinetic_energy": "Ru 45%, O 41%"}, {"frequency_cm-1": 187, "symmetry": "Eu (⊥ c)", "relative_intensity": 2, "raman_active": false, "kinetic_energy": "O 85%"}, {"frequency_cm-1": 192, "symmetry": "A2g", "relative_intensity": null, "raman_active": false, "kinetic_energy": "O 68%, P 26%"}, {"frequency_cm-1": 194, "symmetry": "Eu (⊥ c)", "relative_intensity": 0, "raman_active": false, "kinetic_energy": "O 76%, P 16%"}, {"frequency_cm-1": 197, "symmetry": "Eg", "relative_intensity": null, "raman_active": true, "kinetic_energy": "O 72%, P 16%"}, {"frequency_cm-1": 199, "symmetry": "A1u", "relative_intensity": null, "raman_active": false, "kinetic_energy": "Ru 44%, O 37%"}, {"frequency_cm-1": 205, "symmetry": "Eu (⊥ c)", "relative_intensity": 0, "raman_active": false, "kinetic_energy": "O 72%"}, {"frequency_cm-1": 213, "symmetry": "A2u (∥ c)", "relative_intensity": 0, "raman_active": false, "kinetic_energy": "O 69%, P 20%"}, {"frequency_cm-1": 224, "symmetry": "Eu (⊥ c)", "relative_intensity": 0, "raman_active": false, "kinetic_energy": "O 57%, Ru 35%"}, {"frequency_cm-1": 239, "symmetry": "Eg", "relative_intensity": null, "raman_active": true, "kinetic_energy": "O 89%"}, {"frequency_cm-1": 244, "symmetry": "A1u", "relative_intensity": null, "raman_active": false, "kinetic_energy": "O 74%, P 18%"}, {"frequency_cm-1": 250, "symmetry": "Eg", "relative_intensity": null, "raman_active": true, "kinetic_energy": "O 76%"}, {"frequency_cm-1": 252, "symmetry": "A1g", "relative_intensity": null, "raman_active": true, "kinetic_energy": "O 78%, Ru 16%"}, {"frequency_cm-1": 253, "symmetry": "Eu (⊥ c)", "relative_intensity": 0, "raman_active": false, "kinetic_energy": "O 80%"}, {"frequency_cm-1": 256, "symmetry": "A2g", "relative_intensity": null, "raman_active": false, "kinetic_energy": "O 72%, P 21%"}, {"frequency_cm-1": 268, "symmetry": "A2u (∥ c)", "relative_intensity": 3, "raman_active": false, "kinetic_energy": "O 80%"}, {"frequency_cm-1": 273, "symmetry": "A2g", "relative_intensity": null, "raman_active": false, "kinetic_energy": "O 81%, P 15%"}, {"frequency_cm-1": 274, "symmetry": "Eu (⊥ c)", "relative_intensity": 0, "raman_active": false, "kinetic_energy": "O 87%"}, {"frequency_cm-1": 280, "symmetry": "A1g", "relative_intensity": null, "raman_active": true, "kinetic_energy": "O 61%, P 25%"}, {"frequency_cm-1": 290, "symmetry": "A1u", "relative_intensity": null, "raman_active": false, "kinetic_energy": "O 82%"}, {"frequency_cm-1": 295, "symmetry": "Eg", "relative_intensity": null, "raman_active": true, "kinetic_energy": "O 72%, Ru 18%"}, {"frequency_cm-1": 300, "symmetry": "Eu (⊥ c)", "relative_intensity": 5, "raman_active": false, "kinetic_energy": "O 67%, Ru 26%"}, {"frequency_cm-1": 308, "symmetry": "A2u (∥ c)", "relative_intensity": 0, "raman_active": false, "kinetic_energy": "O 59%, Ru 27%"}, {"frequency_cm-1": 323, "symmetry": "A1g", "relative_intensity": null, "raman_active": true, "kinetic_energy": "O 90%"}, {"frequency_cm-1": 323, "symmetry": "A1u", "relative_intensity": null, "raman_active": false, "kinetic_energy": "O 91%"}, {"frequency_cm-1": 326, "symmetry": "Eg", "relative_intensity": null, "raman_active": true, "kinetic_energy": "O 68%, Ru 16%"}, {"frequency_cm-1": 331, "symmetry": "Eu (⊥ c)", "relative_intensity": 0, "raman_active": false, "kinetic_energy": "O 77%, P 19%"}, {"frequency_cm-1": 336, "symmetry": "A2u (∥ c)", "relative_intensity": 0, "raman_active": false, "kinetic_energy": "O 79%, P 16%"}, {"frequency_cm-1": 337, "symmetry": "A2g", "relative_intensity": null, "raman_active": false, "kinetic_energy": "O 69%, Ru 22%"}, {"frequency_cm-1": 340, "symmetry": "Eg", "relative_intensity": null, "raman_active": true, "kinetic_energy": "O 67%, P 17%"}, {"frequency_cm-1": 354, "symmetry": "Eu (⊥ c)", "relative_intensity": 4, "raman_active": false, "kinetic_energy": "O 79%"}, {"frequency_cm-1": 361, "symmetry": "Eg", "relative_intensity": null, "raman_active": true, "kinetic_energy": "O 77%, P 16%"}, {"frequency_cm-1": 367, "symmetry": "A2g", "relative_intensity": null, "raman_active": false, "kinetic_energy": "O 89%"}, {"frequency_cm-1": 386, "symmetry": "A1g", "relative_intensity": null, "raman_active": true, "kinetic_energy": "O 82%"}, {"frequency_cm-1": 393, "symmetry": "Eu (⊥ c)", "relative_intensity": 2, "raman_active": false, "kinetic_energy": "O 76%"}, {"frequency_cm-1": 394, "symmetry": "Eg", "relative_intensity": null, "raman_active": true, "kinetic_energy": "O 87%"}, {"frequency_cm-1": 407, "symmetry": "A1u", "relative_intensity": null, "raman_active": false, "kinetic_energy": "O 79%"}, {"frequency_cm-1": 407, "symmetry": "A2u (∥ c)", "relative_intensity": 0, "raman_active": false, "kinetic_energy": "O 56%, P 19%, Si 16%"}, {"frequency_cm-1": 413, "symmetry": "Eu (⊥ c)", "relative_intensity": 0, "raman_active": false, "kinetic_energy": "O 79%"}, {"frequency_cm-1": 417, "symmetry": "A1g", "relative_intensity": null, "raman_active": true, "kinetic_energy": "O 85%"}, {"frequency_cm-1": 431, "symmetry": "Eu (⊥ c)", "relative_intensity": 0, "raman_active": false, "kinetic_energy": "O 74%"}, {"frequency_cm-1": 439, "symmetry": "Eu (⊥ c)", "relative_intensity": 6, "raman_active": false, "kinetic_energy": "O 72%, Si 17%"}, {"frequency_cm-1": 443, "symmetry": "Eg", "relative_intensity": null, "raman_active": true, "kinetic_energy": "O 68%, P 15%"}, {"frequency_cm-1": 454, "symmetry": "Eg", "relative_intensity": null, "raman_active": true, "kinetic_energy": "O 77%"}, {"frequency_cm-1": 454, "symmetry": "Eu (⊥ c)", "relative_intensity": 10, "raman_active": false, "kinetic_energy": "O 76%"}, {"frequency_cm-1": 463, "symmetry": "A2u (∥ c)", "relative_intensity": 8, "raman_active": false, "kinetic_energy": "O 90%"}, {"frequency_cm-1": 467, "symmetry": "A2g", "relative_intensity": null, "raman_active": false, "kinetic_energy": "O 96%"}, {"frequency_cm-1": 468, "symmetry": "A1u", "relative_intensity": null, "raman_active": false, "kinetic_energy": "O 52%, P 19%, Ru 16%"}, {"frequency_cm-1": 472, "symmetry": "Eg", "relative_intensity": null, "raman_active": true, "kinetic_energy": "O 79%"}, {"frequency_cm-1": 489, "symmetry": "Eg", "relative_intensity": null, "raman_active": true, "kinetic_energy": "O 60%, P 32%"}, {"frequency_cm-1": 490, "symmetry": "A2u (∥ c)", "relative_intensity": 19, "raman_active": false, "kinetic_energy": "O 63%, P 35%"}, {"frequency_cm-1": 499, "symmetry": "Eu (⊥ c)", "relative_intensity": 2, "raman_active": false, "kinetic_energy": "O 72%, P 26%"}, {"frequency_cm-1": 508, "symmetry": "A1g", "relative_intensity": null, "raman_active": true, "kinetic_energy": "O 91%"}, {"frequency_cm-1": 519, "symmetry": "A2g", "relative_intensity": null, "raman_active": false, "kinetic_energy": "O 70%, P 26%"}, {"frequency_cm-1": 529, "symmetry": "A1u", "relative_intensity": null, "raman_active": false, "kinetic_energy": "O 90%"}, {"frequency_cm-1": 530, "symmetry": "Eu (⊥ c)", "relative_intensity": 0, "raman_active": false, "kinetic_energy": "O 74%, P 20%"}, {"frequency_cm-1": 539, "symmetry": "Eg", "relative_intensity": null, "raman_active": true, "kinetic_energy": "O 76%, P 17%"}, {"frequency_cm-1": 570, "symmetry": "A2g", "relative_intensity": null, "raman_active": false, "kinetic_energy": "O 51%, P 32%, Si 17%"}, {"frequency_cm-1": 578, "symmetry": "A1u", "relative_intensity": null, "raman_active": false, "kinetic_energy": "O 67%, P 32%"}, {"frequency_cm-1": 587, "symmetry": "A1g", "relative_intensity": null, "raman_active": true, "kinetic_energy": "O 58%, P 34%"}, {"frequency_cm-1": 599, "symmetry": "Eg", "relative_intensity": null, "raman_active": true, "kinetic_energy": "O 71%, P 23%"}, {"frequency_cm-1": 602, "symmetry": "A2u (∥ c)", "relative_intensity": 1, "raman_active": false, "kinetic_energy": "O 77%, P 22%"}, {"frequency_cm-1": 610, "symmetry": "Eg", "relative_intensity": null, "raman_active": true, "kinetic_energy": "O 77%, P 21%"}, {"frequency_cm-1": 611, "symmetry": "Eu (⊥ c)", "relative_intensity": 5, "raman_active": false, "kinetic_energy": "O 72%, P 20%"}, {"frequency_cm-1": 614, "symmetry": "A1g", "relative_intensity": null, "raman_active": true, "kinetic_energy": "O 57%, P 24%, Si 16%"}, {"frequency_cm-1": 621, "symmetry": "Eu (⊥ c)", "relative_intensity": 6, "raman_active": false, "kinetic_energy": "O 76%, P 19%"}, {"frequency_cm-1": 630, "symmetry": "A2g", "relative_intensity": null, "raman_active": false, "kinetic_energy": "O 70%, P 25%"}, {"frequency_cm-1": 674, "symmetry": "A2u (∥ c)", "relative_intensity": 0, "raman_active": false, "kinetic_energy": "O 55%, P 33%"}, {"frequency_cm-1": 680, "symmetry": "A1u", "relative_intensity": null, "raman_active": false, "kinetic_energy": "O 64%, P 29%"}, {"frequency_cm-1": 701, "symmetry": "Eu (⊥ c)", "relative_intensity": 1, "raman_active": false, "kinetic_energy": "O 54%, P 37%"}, {"frequency_cm-1": 703, "symmetry": "Eg", "relative_intensity": null, "raman_active": true, "kinetic_energy": "O 54%, P 37%"}, {"frequency_cm-1": 764, "symmetry": "A1g", "relative_intensity": null, "raman_active": true, "kinetic_energy": "O 47%, P 30%, Si 22%"}, {"frequency_cm-1": 771, "symmetry": "Eg", "relative_intensity": null, "raman_active": true, "kinetic_energy": "O 37%, Si 32%, P 31%"}, {"frequency_cm-1": 773, "symmetry": "Eu (⊥ c)", "relative_intensity": 0, "raman_active": false, "kinetic_energy": "O 36%, P 32%, Si 32%"}, {"frequency_cm-1": 791, "symmetry": "A1u", "relative_intensity": null, "raman_active": false, "kinetic_energy": "O 51%, P 47%"}, {"frequency_cm-1": 798, "symmetry": "A2g", "relative_intensity": null, "raman_active": false, "kinetic_energy": "Si 66%, O 23%"}, {"frequency_cm-1": 823, "symmetry": "Eg", "relative_intensity": null, "raman_active": true, "kinetic_energy": "P 47%, O 32%, Si 22%"}, {"frequency_cm-1": 825, "symmetry": "A1g", "relative_intensity": null, "raman_active": true, "kinetic_energy": "Si 43%, O 29%, P 28%"}, {"frequency_cm-1": 827, "symmetry": "Eu (⊥ c)", "relative_intensity": 13, "raman_active": false, "kinetic_energy": "P 47%, O 31%, Si 21%"}, {"frequency_cm-1": 925, "symmetry": "Eu (⊥ c)", "relative_intensity": 3, "raman_active": false, "kinetic_energy": "O 78%, P 19%", "motion": "stretches P–O"}, {"frequency_cm-1": 930, "symmetry": "Eg", "relative_intensity": null, "raman_active": true, "kinetic_energy": "O 77%, P 19%", "motion": "stretches P–O"}, {"frequency_cm-1": 949, "symmetry": "A2u (∥ c)", "relative_intensity": 82, "raman_active": false, "kinetic_energy": "O 78%, P 22%", "motion": "stretches P–O"}, {"frequency_cm-1": 1019, "symmetry": "Eg", "relative_intensity": null, "raman_active": true, "kinetic_energy": "O 73%, P 25%", "motion": "stretches P–O"}, {"frequency_cm-1": 1028, "symmetry": "Eu (⊥ c)", "relative_intensity": 33, "raman_active": false, "kinetic_energy": "O 74%, P 22%", "motion": "stretches P–O"}, {"frequency_cm-1": 1029, "symmetry": "Eg", "relative_intensity": null, "raman_active": true, "kinetic_energy": "O 72%, P 21%", "motion": "stretches P–O"}, {"frequency_cm-1": 1034, "symmetry": "Eu (⊥ c)", "relative_intensity": 9, "raman_active": false, "kinetic_energy": "O 74%, P 18%", "motion": "stretches P–O and Si–O"}, {"frequency_cm-1": 1039, "symmetry": "A2g", "relative_intensity": null, "raman_active": false, "kinetic_energy": "O 89%", "motion": "stretches P–O"}, {"frequency_cm-1": 1054, "symmetry": "A2u (∥ c)", "relative_intensity": 6, "raman_active": false, "kinetic_energy": "O 95%", "motion": "stretches P–O"}, {"frequency_cm-1": 1073, "symmetry": "Eg", "relative_intensity": null, "raman_active": true, "kinetic_energy": "O 87%", "motion": "stretches P–O and Si–O"}, {"frequency_cm-1": 1075, "symmetry": "Eu (⊥ c)", "relative_intensity": 19, "raman_active": false, "kinetic_energy": "O 86%", "motion": "stretches P–O and Si–O"}, {"frequency_cm-1": 1085, "symmetry": "A1u", "relative_intensity": null, "raman_active": false, "kinetic_energy": "O 80%, P 15%", "motion": "stretches P–O and Si–O"}, {"frequency_cm-1": 1088, "symmetry": "A2u (∥ c)", "relative_intensity": 5, "raman_active": false, "kinetic_energy": "O 75%, P 21%", "motion": "stretches P–O"}, {"frequency_cm-1": 1102, "symmetry": "A2g", "relative_intensity": null, "raman_active": false, "kinetic_energy": "O 82%", "motion": "stretches P–O and Si–O"}, {"frequency_cm-1": 1112, "symmetry": "Eu (⊥ c)", "relative_intensity": 15, "raman_active": false, "kinetic_energy": "O 65%, P 29%", "motion": "stretches P–O"}, {"frequency_cm-1": 1117, "symmetry": "Eg", "relative_intensity": null, "raman_active": true, "kinetic_energy": "O 73%, P 18%", "motion": "stretches P–O"}, {"frequency_cm-1": 1122, "symmetry": "A1g", "relative_intensity": null, "raman_active": true, "kinetic_energy": "O 80%", "motion": "stretches P–O and Si–O"}, {"frequency_cm-1": 1129, "symmetry": "A1u", "relative_intensity": null, "raman_active": false, "kinetic_energy": "O 74%, P 25%", "motion": "stretches P–O"}, {"frequency_cm-1": 1130, "symmetry": "Eu (⊥ c)", "relative_intensity": 100, "raman_active": false, "kinetic_energy": "O 58%, P 41%", "motion": "stretches P–O"}, {"frequency_cm-1": 1140, "symmetry": "Eu (⊥ c)", "relative_intensity": 22, "raman_active": false, "kinetic_energy": "O 67%, P 31%", "motion": "stretches P–O"}, {"frequency_cm-1": 1149, "symmetry": "Eg", "relative_intensity": null, "raman_active": true, "kinetic_energy": "O 58%, P 42%", "motion": "stretches P–O"}, {"frequency_cm-1": 1150, "symmetry": "Eg", "relative_intensity": null, "raman_active": true, "kinetic_energy": "O 58%, P 41%", "motion": "stretches P–O"}, {"frequency_cm-1": 1155, "symmetry": "A1g", "relative_intensity": null, "raman_active": true, "kinetic_energy": "O 61%, P 38%", "motion": "stretches P–O"}, {"frequency_cm-1": 1157, "symmetry": "A2g", "relative_intensity": null, "raman_active": false, "kinetic_energy": "O 58%, P 42%", "motion": "stretches P–O"}, {"frequency_cm-1": 1186, "symmetry": "A1g", "relative_intensity": null, "raman_active": true, "kinetic_energy": "O 66%, P 34%", "motion": "stretches P–O"}, {"frequency_cm-1": 1203, "symmetry": "A2g", "relative_intensity": null, "raman_active": false, "kinetic_energy": "O 65%, P 34%", "motion": "stretches P–O"}, {"frequency_cm-1": 1268, "symmetry": "A2u (∥ c)", "relative_intensity": 3, "raman_active": false, "kinetic_energy": "O 62%, P 36%", "motion": "stretches P–O"}, {"frequency_cm-1": 1271, "symmetry": "A1u", "relative_intensity": null, "raman_active": false, "kinetic_energy": "O 60%, P 40%", "motion": "stretches P–O"}, {"frequency_cm-1": 1301, "symmetry": "A2u (∥ c)", "relative_intensity": 10, "raman_active": false, "kinetic_energy": "O 79%", "motion": "stretches Si–O"}, {"frequency_cm-1": 1319, "symmetry": "A1u", "relative_intensity": null, "raman_active": false, "kinetic_energy": "O 78%, Si 16%", "motion": "stretches Si–O"}]}, "structure": {"cell": {"a": 8.275, "c": 39.4}, "sites": [["Ru", "12c", 0, 0, 0.1588], ["Si", "12c", 0, 0, 0.04], ["P", "36f", 0.0012, 0.2956, 0.2865], ["O", "6b", 0, 0, 0], ["O", "18e", 0.2104, 0, 0.25], ["O", "36f", 0.0484, 0.2048, 0.5532], ["O", "36f", 0.0884, 0.2241, 0.8727], ["O", "36f", 0.096, 0.2315, 0.1891]], "relaxed_in": "r²SCAN", "starting_structure": "a calculated one from the Materials Project"}, "ground_state": {"method": "r²SCAN", "program": "dft", "energy_above_hull_meV_per_atom": 19, "magnetic_order": "antiferromagnetic", "kind_of_order_is_decided_in_this_method": false}, "notes_on_the_results": {"notes": ["The second strongest line, at 949 cm⁻¹, is 82% as strong as the strongest, so a small error could make them change places.", "The Born charges, as means over directions and each element's atoms, are 3.39 for Ru, 3.55 for Si, 4.10 for P and −1.75 for O. A line's dipole needn't follow from the mean Born charges, since their principal values run from −3.70 to −0.78 for O.", "The remaining notes are on the crystal's structure and ground state.", "The magnetic order is undecided, since the lowest states are too close to rank with confidence.", "Without a U, the gap in r²SCAN of a compound with moments on an open d shell can be several times too narrow.", "The ground state leaves out spin–orbit coupling, which is strong on Ru, and can change or remove the moments, and with them the order and any gap."]}, "run_times": {"this_property": ["r²SCAN finite-difference Γ-point phonons with their ground state (64 atoms, 64 k-points, spin-polarised): 2.2 h on 16 vCPUs (AMD EPYC).", "r²SCAN single point with Berry-phase polarisation, 33 runs (64 atoms, 5×5×5 k-mesh, spin-polarised): 49 s to 5.9 min each on 16 vCPUs (AMD EPYC), summing to 2.5 h.", "HSE06 single point (64 atoms, 16 k-points, spin-polarised): 2.4 min on 16 vCPUs (AMD EPYC).", "HSE06 DFPT permittivity and Born charges with their ground state (64 atoms, 16 k-points, further k-points of its own for the field's response, spin-polarised): 31 min on 32 vCPUs (AMD EPYC).", "Together these used 93 vCPU-hours."]}}